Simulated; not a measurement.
{"formula": "MgSe2O5", "space_group": "Pbcn", "property": "Raman spectrum", "method": {"name": "harmonic modes at Γ, from force constants, Born charges and Raman tensors by perturbation theory in r²SCAN, with Placzek's formula for a powder's areas at 532 nm and 300 K, off resonance", "program": "The DFT code, with our own scripts for the modes, their symmetries and their areas", "known_error": "In our tests on 40 insulators, half of 110 measured Raman lines were met within 1.4%, and nine in ten within 7%; the line of largest area was the one that is measured strongest in 8 of 10 crystals (whose spectra we took from memory), and no efficiency was set against a measured one."}, "notes": ["Strongest means of largest area. Widths aren't calculated, and a narrow line may stand taller.", "Only a few kinds of bond are examined in naming a mode's motion, so it may also stretch others.", "The remaining notes are on the crystal's structure and ground state.", "The gap in r²SCAN is typically 20 to 30% too narrow, by our tests."], "structure": {"cell": {"a": 6.825, "b": 10.39, "c": 6.044}, "sites": [["Mg", "4c", 0, 0.0601, 0.25], ["Se", "8d", 0.1329, 0.3456, 0.0304], ["O", "4c", 0, 0.4315, 0.25], ["O", "8d", 0.1576, 0.0679, 0.5477], ["O", "8d", 0.1912, 0.2086, 0.1572]], "relaxed_in": "r²SCAN", "starting_structure": "a calculated one from the Materials Project"}, "values": {"lines_allowed_by_symmetry": 48, "strongest_line_cm-1": 861, "strongest_line_percent_of_area": 21, "strongest_line_efficiency_1e-9_per_cm_per_sr": 420, "total_efficiency_1e-9_per_cm_per_sr": 2000, "lines": [{"frequency_cm-1": 58, "symmetry": "B1g", "area_percent_of_strongest": 1, "kinetic_energy_and_motion": "Se 68%, O 29%; shifts Se₂O₅ groups"}, {"frequency_cm-1": 71, "symmetry": "B3g", "area_percent_of_strongest": 6, "kinetic_energy_and_motion": "Se 73%, O 24%"}, {"frequency_cm-1": 99, "symmetry": "B3g", "area_percent_of_strongest": 11, "kinetic_energy_and_motion": "Se 70%, O 28%; shifts Se₂O₅ groups"}, {"frequency_cm-1": 111, "symmetry": "Ag", "area_percent_of_strongest": 8, "kinetic_energy_and_motion": "O 52%, Se 43%"}, {"frequency_cm-1": 127, "symmetry": "B1g", "area_percent_of_strongest": "<1", "kinetic_energy_and_motion": "O 80%, Se 17%"}, {"frequency_cm-1": 129, "symmetry": "Ag", "area_percent_of_strongest": 6, "kinetic_energy_and_motion": "Se 65%, O 35%; turns Se₂O₅ groups"}, {"frequency_cm-1": 129, "symmetry": "B2g", "area_percent_of_strongest": "<1", "kinetic_energy_and_motion": "Se 72%, O 25%; shifts Se₂O₅ groups"}, {"frequency_cm-1": 136, "symmetry": "B3g", "area_percent_of_strongest": 17, "kinetic_energy_and_motion": "O 65%, Se 28%"}, {"frequency_cm-1": 142, "symmetry": "B1g", "area_percent_of_strongest": "<1", "kinetic_energy_and_motion": "O 59%, Se 38%"}, {"frequency_cm-1": 153, "symmetry": "B2g", "area_percent_of_strongest": 9, "kinetic_energy_and_motion": "Se 58%, O 40%; turns Se₂O₅ groups"}, {"frequency_cm-1": 159, "symmetry": "B1g", "area_percent_of_strongest": 4, "kinetic_energy_and_motion": "Se 71%, O 28%; turns Se₂O₅ groups"}, {"frequency_cm-1": 166, "symmetry": "B3g", "area_percent_of_strongest": 33, "kinetic_energy_and_motion": "O 55%, Se 44%; bends Se₂O₅ groups"}, {"frequency_cm-1": 189, "symmetry": "B1g", "area_percent_of_strongest": 4, "kinetic_energy_and_motion": "O 54%, Se 35%"}, {"frequency_cm-1": 189, "symmetry": "Ag", "area_percent_of_strongest": 1, "kinetic_energy_and_motion": "Se 54%, O 41%; bends Se₂O₅ groups"}, {"frequency_cm-1": 190, "symmetry": "B2g", "area_percent_of_strongest": 14, "kinetic_energy_and_motion": "O 72%, Se 28%; bends Se₂O₅ groups"}, {"frequency_cm-1": 199, "symmetry": "B3g", "area_percent_of_strongest": 16, "kinetic_energy_and_motion": "O 81%; turns Se₂O₅ groups"}, {"frequency_cm-1": 215, "symmetry": "B2g", "area_percent_of_strongest": 4, "kinetic_energy_and_motion": "O 56%, Se 37%; bends Se₂O₅ groups"}, {"frequency_cm-1": 243, "symmetry": "Ag", "area_percent_of_strongest": 24, "kinetic_energy_and_motion": "O 68%, Se 25%; bends Se₂O₅ groups"}, {"frequency_cm-1": 248, "symmetry": "B1g", "area_percent_of_strongest": "<1", "kinetic_energy_and_motion": "O 66%, Mg 30%; bends Se₂O₅ groups"}, {"frequency_cm-1": 260, "symmetry": "B3g", "area_percent_of_strongest": 5, "kinetic_energy_and_motion": "Mg 59%, O 31%"}, {"frequency_cm-1": 275, "symmetry": "B3g", "area_percent_of_strongest": 2, "kinetic_energy_and_motion": "O 80%; bends Se₂O₅ groups"}, {"frequency_cm-1": 281, "symmetry": "B2g", "area_percent_of_strongest": 4, "kinetic_energy_and_motion": "Mg 54%, O 38%"}, {"frequency_cm-1": 296, "symmetry": "Ag", "area_percent_of_strongest": 6, "kinetic_energy_and_motion": "Mg 78%; stretches Mg–O"}, {"frequency_cm-1": 302, "symmetry": "B1g", "area_percent_of_strongest": "<1", "kinetic_energy_and_motion": "Mg 49%, O 44%; stretches Mg–O"}, {"frequency_cm-1": 316, "symmetry": "Ag", "area_percent_of_strongest": 49, "kinetic_energy_and_motion": "O 69%, Se 31%; bends Se₂O₅ groups"}, {"frequency_cm-1": 336, "symmetry": "B2g", "area_percent_of_strongest": 4, "kinetic_energy_and_motion": "O 43%, Mg 29%, Se 28%; bends Se₂O₅ groups"}, {"frequency_cm-1": 353, "symmetry": "B3g", "area_percent_of_strongest": 3, "kinetic_energy_and_motion": "Mg 76%, O 22%; stretches Mg–O"}, {"frequency_cm-1": 355, "symmetry": "B1g", "area_percent_of_strongest": "<1", "kinetic_energy_and_motion": "Mg 88%; stretches Mg–O"}, {"frequency_cm-1": 373, "symmetry": "Ag", "area_percent_of_strongest": 2, "kinetic_energy_and_motion": "O 88%; bends Se₂O₅ groups"}, {"frequency_cm-1": 397, "symmetry": "B1g", "area_percent_of_strongest": 2, "kinetic_energy_and_motion": "O 91%; bends Se₂O₅ groups"}, {"frequency_cm-1": 402, "symmetry": "B3g", "area_percent_of_strongest": 10, "kinetic_energy_and_motion": "O 66%, Mg 23%; bends Se₂O₅ groups"}, {"frequency_cm-1": 417, "symmetry": "B2g", "area_percent_of_strongest": "<1", "kinetic_energy_and_motion": "O 88%; bends Se₂O₅ groups"}, {"frequency_cm-1": 443, "symmetry": "Ag", "area_percent_of_strongest": 8, "kinetic_energy_and_motion": "O 82%; bends Se₂O₅ groups"}, {"frequency_cm-1": 451, "symmetry": "B1g", "area_percent_of_strongest": 2, "kinetic_energy_and_motion": "O 82%; bends Se₂O₅ groups"}, {"frequency_cm-1": 454, "symmetry": "B3g", "area_percent_of_strongest": 2, "kinetic_energy_and_motion": "O 86%; bends Se₂O₅ groups"}, {"frequency_cm-1": 455, "symmetry": "B2g", "area_percent_of_strongest": 3, "kinetic_energy_and_motion": "O 83%; bends Se₂O₅ groups"}, {"frequency_cm-1": 503, "symmetry": "Ag", "area_percent_of_strongest": 47, "kinetic_energy_and_motion": "O 85%, Se 15%; stretches Se–O symmetrically"}, {"frequency_cm-1": 503, "symmetry": "B2g", "area_percent_of_strongest": 2, "kinetic_energy_and_motion": "O 84%, Se 16%; stretches Se–O symmetrically"}, {"frequency_cm-1": 534, "symmetry": "B3g", "area_percent_of_strongest": 17, "kinetic_energy_and_motion": "O 89%; stretches Se–O antisymmetrically"}, {"frequency_cm-1": 563, "symmetry": "B1g", "area_percent_of_strongest": 1, "kinetic_energy_and_motion": "O 86%; stretches Se–O antisymmetrically"}, {"frequency_cm-1": 768, "symmetry": "B3g", "area_percent_of_strongest": 4, "kinetic_energy_and_motion": "O 83%, Se 17%; stretches Se–O antisymmetrically"}, {"frequency_cm-1": 791, "symmetry": "Ag", "area_percent_of_strongest": 19, "kinetic_energy_and_motion": "O 82%, Se 18%; stretches Se–O antisymmetrically"}, {"frequency_cm-1": 805, "symmetry": "B1g", "area_percent_of_strongest": 14, "kinetic_energy_and_motion": "O 83%, Se 17%; stretches Se–O antisymmetrically"}, {"frequency_cm-1": 830, "symmetry": "B1g", "area_percent_of_strongest": "<1", "kinetic_energy_and_motion": "O 90%; stretches Se–O symmetrically"}, {"frequency_cm-1": 856, "symmetry": "B2g", "area_percent_of_strongest": 4, "kinetic_energy_and_motion": "O 87%; stretches Se–O"}, {"frequency_cm-1": 861, "symmetry": "Ag", "area_percent_of_strongest": 100, "kinetic_energy_and_motion": "O 89%; stretches Se–O symmetrically"}, {"frequency_cm-1": 861, "symmetry": "B3g", "area_percent_of_strongest": 2, "kinetic_energy_and_motion": "O 90%; stretches Se–O symmetrically"}, {"frequency_cm-1": 910, "symmetry": "B2g", "area_percent_of_strongest": "<1", "kinetic_energy_and_motion": "O 84%, Se 16%; stretches Se–O"}], "optical_modes_by_where_symmetry_allows_them": {"Raman": "11Ag + 13B1g + 11B2g + 13B3g", "infrared": "12B1u + 10B2u + 12B3u", "neither Raman nor infrared": "11Au"}, "mean_electronic_permittivity": 3.47}, "ground_state": {"method": "r²SCAN", "program": "dft", "energy_above_hull_meV_per_atom": 0, "magnetic_order": "none"}, "notes_on_the_results": {"notes": ["In the vibration at 861 cm⁻¹, with the largest move of an atom taken as 0.1 Å, the first-order changes of length include 0.00 to +0.11 Å for Se–O (1.67 to 1.84 Å long, and changing most at 1.69) and −0.08 to −0.04 Å for Mg–O (2.10 Å long).", "For the three strongest lines, the sites with at least 15% of the kinetic energy are: O2 (56%) and O3 (33%) in the Ag line at 861 cm⁻¹; O2 (36%), Se (31%) and O3 (31%) in the Ag line at 316 cm⁻¹; O1 (68%) and Se (15%) in the Ag line at 503 cm⁻¹. An element's sites are numbered in the structure's order.", "A separate calculation of its harmonic spectrum, by frozen waves, found no imaginary mode at its own wavevectors."]}, "run_times": {"this_property": ["r²SCAN DFPT Γ-point phonons, permittivity and Born charges with their ground state (32 atoms, 24 k-points, further k-points of its own for the field's response): 2.1 min on 16 vCPUs (AMD EPYC).", "r²SCAN DFPT Raman tensors and χ⁽²⁾ with their ground state (32 atoms, 18 k-points, 48-point k-mesh for the density and further k-points of its own for the field's response): 1.8 min on 16 vCPUs (AMD EPYC).", "Together these used 62 vCPU-minutes."]}}